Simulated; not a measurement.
{"material": "amorphous Nb₂Ti₂O₉ on GaN", "family": "amorphous insulators on GaN and silicon carbide", "design": {"channel": "GaN", "host": "Ti", "guest": "Nb", "share": 0.5, "nitrogen": 0}, "what": "one periodic stack of amorphous Nb₂Ti₂O₉ and GaN(0001), with two interfaces", "formula": "Ga120Nb16Ti16H18N120O81", "method": "Quenched from the melt with the learned potential PET-MAD, and partly relaxed in r²SCAN with the channel's inner planes held. The barriers use this stack's line-up, HSE06 edges for the channel, and dielectric-dependent PBE0 edges for the vibrating glass. The channel is two mirrored halves, whose backs are capped with hydrogen and face each other across a gap.", "check_against_measurements": {"summary": "Barriers for holes were compared with 18 photoemission values from three groups, mostly of simple oxides on GaN. A change of insulator within one group's values was 0.63 eV off, against 1.03 eV for predicting no change, but among the metal oxides alone it was hardly better than predicting no change. Barriers for electrons failed the same check (1.6 eV off, no better than no change), and oxynitrides, the interface's own dipole and the other properties are unchecked.", "properties": {"barrier for holes": {"bar": "missed, with an error in a change of 0.63 eV, where 0.5 was allowed and predicting no change gives 1.03", "least_change_taken_as_resolved": "0.65 eV"}}, "failed": {"barrier for electrons": "an error in a change of 1.63 eV, against a bar of 0.50 and 1.60 for predicting no change"}}, "known_limit": "Against 12 measured cases on GaN and SiC, ten of this method's conduction edges were within about 0.8 eV, as often high as low. MgO's was about 3 eV too low, and that of an oxide of Al and Ti 1.5 eV too high. So a change in the barrier for electrons between insulators was no better than predicting none.", "caveats": ["By our own rule, a cell is partly crystallised if its cations' strongest Bragg peak is over half a perfect crystal's. Glassy ones have 0.15 to 0.4 of it, and some lie between.", "The hybrid's gaps of these glasses can miss those of real films by about 2 eV either way. Silica's is 9.9 eV against a measured 8.9 (Afanas'ev and Stesmans, 2000), and MgO's barriers on GaN are 2.3 eV for holes and 0.1 for electrons, against a measured 1.2 and 2.8 (Supardan and colleagues, 2019)."], "against_photoemission": "This very pair wasn't compared. In the check's TiO₂ on GaN, the insulator's conduction edge over the channel's valence edge is 0.53 eV above one group's measured value, and the barrier for holes is 0.34 eV above one group's measured value. This design may miss by another amount.", "quench_ps": 13.8, "partly_crystallised": false, "strongest_bragg_peak_of_the_cations": 0.248, "barriers_ev": {"electrons": 0.568, "holes": 1.437}, "r2scan_gap_at_one_k_point_ev": 2.285, "largest_force_left_ev_angstrom": 0.079, "structure_from_learned_potential": {"lattice_angstrom": [[9.567, 5.524, 0.0], [-9.567, 5.524, 0.0], [0.0, 0.0, 48.674]], "sites_fractional": [["Ga", 0.004, 0.5041, 0.576], ["Ga", 0.1675, 0.8343, 0.5754], ["Ga", 0.007, 0.0033, 0.5763], ["Ga", 0.1677, 0.3334, 0.5759], ["Ga", 0.3345, 0.6694, 0.5757], ["Ga", 0.3378, 0.1728, 0.5777], ["Ga", 0.5061, 0.5039, 0.5755], ["Ga", 0.6636, 0.8325, 0.5771], ["Ga", 0.5037, 0.0038, 0.5761], ["Ga", 0.6683, 0.3386, 0.5759], ["Ga", 0.836, 0.6707, 0.5753], ["Ga", 0.8347, 0.1719, 0.5773], ["N", 0.1685, 0.668, 0.5623], ["N", 0.3353, 0.0037, 0.5643], ["N", 0.1712, 0.1695, 0.5624], ["N", 0.336, 0.502, 0.564], ["N", 0.5012, 0.8354, 0.5625], ["N", 0.5023, 0.3357, 0.5625], ["N", 0.6704, 0.6721, 0.5622], ["N", 0.8347, 0.0022, 0.5656], ["N", 0.6684, 0.1709, 0.5629], ["N", 0.8368, 0.5046, 0.5629], ["N", 0.002, 0.8358, 0.5622], ["N", 0.0026, 0.336, 0.563], ["Ga", 0.1667, 0.6666, 0.5228], ["Ga", 0.3337, 0.001, 0.5237], ["Ga", 0.1677, 0.1669, 0.5231], ["Ga", 0.3336, 0.5001, 0.5234], ["Ga", 0.5003, 0.8336, 0.523], ["Ga", 0.5, 0.3331, 0.523], ["Ga", 0.6673, 0.6676, 0.5228], ["Ga", 0.8335, 0.0002, 0.5241], ["Ga", 0.667, 0.1673, 0.5232], ["Ga", 0.8338, 0.5006, 0.5231], ["Ga", 0.0001, 0.8337, 0.5228], ["Ga", 0.0002, 0.3335, 0.5232], ["N", 0.0, 0.5, 0.5099], ["N", 0.1667, 0.8333, 0.5099], ["N", 0.0, 0.0, 0.5099], ["N", 0.1667, 0.3333, 0.5099], ["N", 0.3333, 0.6667, 0.5099], ["N", 0.3333, 0.1667, 0.5099], ["N", 0.5, 0.5, 0.5099], ["N", 0.6667, 0.8333, 0.5099], ["N", 0.5, 0.0, 0.5099], ["N", 0.6667, 0.3333, 0.5099], ["N", 0.8333, 0.6667, 0.5099], ["N", 0.8333, 0.1667, 0.5099], ["Ga", 0.0, 0.5, 0.4697], ["Ga", 0.1667, 0.8333, 0.4697], ["Ga", 0.0, 0.0, 0.4697], ["Ga", 0.1667, 0.3333, 0.4697], ["Ga", 0.3333, 0.6667, 0.4697], ["Ga", 0.3333, 0.1667, 0.4697], ["Ga", 0.5, 0.5, 0.4697], ["Ga", 0.6667, 0.8333, 0.4697], ["Ga", 0.5, 0.0, 0.4697], ["Ga", 0.6667, 0.3333, 0.4697], ["Ga", 0.8333, 0.6667, 0.4697], ["Ga", 0.8333, 0.1667, 0.4697], ["N", 0.1667, 0.6667, 0.4566], ["N", 0.3333, 1.0, 0.4566], ["N", 0.1667, 0.1667, 0.4566], ["N", 0.3333, 0.5, 0.4566], ["N", 0.5, 0.8333, 0.4566], ["N", 0.5, 0.3333, 0.4566], ["N", 0.6667, 0.6667, 0.4566], ["N", 0.8333, 1.0, 0.4566], ["N", 0.6667, 0.1667, 0.4566], ["N", 0.8333, 0.5, 0.4566], ["N", 0.0, 0.8333, 0.4566], ["N", 1.0, 0.3333, 0.4566], ["Ga", 0.1667, 0.6667, 0.4164], ["Ga", 0.3333, 1.0, 0.4164], ["Ga", 0.1667, 0.1667, 0.4164], ["Ga", 0.3333, 0.5, 0.4164], ["Ga", 0.5, 0.8333, 0.4164], ["Ga", 0.5, 0.3333, 0.4164], ["Ga", 0.6667, 0.6667, 0.4164], ["Ga", 0.8333, 1.0, 0.4164], ["Ga", 0.6667, 0.1667, 0.4164], ["Ga", 0.8333, 0.5, 0.4164], ["Ga", 0.0, 0.8333, 0.4164], ["Ga", 1.0, 0.3333, 0.4164], ["N", 0.0, 0.5, 0.4032], ["N", 0.1667, 0.8333, 0.4032], ["N", 0.0, 0.0, 0.4032], ["N", 0.1667, 0.3333, 0.4032], ["N", 0.3333, 0.6667, 0.4032], ["N", 0.3333, 0.1667, 0.4032], ["N", 0.5, 0.5, 0.4032], ["N", 0.6667, 0.8333, 0.4032], ["N", 0.5, 0.0, 0.4032], ["N", 0.6667, 0.3333, 0.4032], ["N", 0.8333, 0.6667, 0.4032], ["N", 0.8333, 0.1667, 0.4032], ["Ga", 0.0, 0.5, 0.363], ["Ga", 0.1667, 0.8333, 0.363], ["Ga", 0.0, 0.0, 0.363], ["Ga", 0.1667, 0.3333, 0.363], ["Ga", 0.3333, 0.6667, 0.363], ["Ga", 0.3333, 0.1667, 0.363], ["Ga", 0.5, 0.5, 0.363], ["Ga", 0.6667, 0.8333, 0.363], ["Ga", 0.5, 0.0, 0.363], ["Ga", 0.6667, 0.3333, 0.363], ["Ga", 0.8333, 0.6667, 0.363], ["Ga", 0.8333, 0.1667, 0.363], ["N", 0.1667, 0.6667, 0.3499], ["N", 0.3333, 1.0, 0.3499], ["N", 0.1667, 0.1667, 0.3499], ["N", 0.3333, 0.5, 0.3499], ["N", 0.5, 0.8333, 0.3499], ["N", 0.5, 0.3333, 0.3499], ["N", 0.6667, 0.6667, 0.3499], ["N", 0.8333, 1.0, 0.3499], ["N", 0.6667, 0.1667, 0.3499], ["N", 0.8333, 0.5, 0.3499], ["N", 0.0, 0.8333, 0.3499], ["N", 1.0, 0.3333, 0.3499], ["H", 0.3333, 1.0, 0.3289], ["H", 0.1667, 0.1667, 0.3289], ["H", 0.3333, 0.5, 0.3289], ["H", 0.5, 0.8333, 0.3289], ["H", 0.6667, 0.6667, 0.3289], ["H", 0.6667, 0.1667, 0.3289], ["H", 0.8333, 0.5, 0.3289], ["H", 0.0, 0.8333, 0.3289], ["H", 1.0, 0.3333, 0.3289], ["Ga", 0.002, 0.5098, 0.9979], ["Ga", 0.165, 0.8383, 0.0006], ["Ga", 0.9989, 0.0036, 0.9997], ["Ga", 0.1704, 0.3368, 0.9995], ["Ga", 0.3346, 0.6715, 0.9984], ["Ga", 0.3372, 0.1703, 0.0009], ["Ga", 0.5034, 0.5021, 0.9998], ["Ga", 0.6663, 0.8351, 0.0031], ["Ga", 0.4989, 0.0028, 0.0011], ["Ga", 0.6697, 0.3363, 0.0025], ["Ga", 0.8345, 0.67, 0.0012], ["Ga", 0.8326, 0.1691, 0.9995], ["N", 0.1696, 0.6717, 0.0125], ["N", 0.3328, 0.0027, 0.0133], ["N", 0.1678, 0.1691, 0.0129], ["N", 0.3371, 0.5054, 0.012], ["N", 0.4971, 0.8341, 0.0139], ["N", 0.5027, 0.3373, 0.0141], ["N", 0.6667, 0.6677, 0.0136], ["N", 0.8341, 0.0044, 0.0139], ["N", 0.6674, 0.1692, 0.0138], ["N", 0.837, 0.5043, 0.014], ["N", 0.9975, 0.8379, 0.0138], ["N", 0.0021, 0.3393, 0.0105], ["Ga", 0.1673, 0.6671, 0.0527], ["Ga", 0.3332, 0.0002, 0.0535], ["Ga", 0.1666, 0.1667, 0.0531], ["Ga", 0.3342, 0.5013, 0.0527], ["Ga", 0.4986, 0.8328, 0.0536], ["Ga", 0.5003, 0.334, 0.0538], ["Ga", 0.6666, 0.6662, 0.0537], ["Ga", 0.8342, 0.0011, 0.0536], ["Ga", 0.667, 0.1667, 0.0536], ["Ga", 0.8347, 0.5009, 0.0536], ["Ga", 0.9997, 0.8342, 0.0535], ["Ga", 0.0003, 0.3346, 0.0523], ["N", 0.0, 0.5, 0.0665], ["N", 0.1667, 0.8333, 0.0665], ["N", 0.0, 0.0, 0.0665], ["N", 0.1667, 0.3333, 0.0665], ["N", 0.3333, 0.6667, 0.0665], ["N", 0.3333, 0.1667, 0.0665], ["N", 0.5, 0.5, 0.0665], ["N", 0.6667, 0.8333, 0.0665], ["N", 0.5, 0.0, 0.0665], ["N", 0.6667, 0.3333, 0.0665], ["N", 0.8333, 0.6667, 0.0665], ["N", 0.8333, 0.1667, 0.0665], ["Ga", 0.0, 0.5, 0.1067], ["Ga", 0.1667, 0.8333, 0.1067], ["Ga", 0.0, 0.0, 0.1067], ["Ga", 0.1667, 0.3333, 0.1067], ["Ga", 0.3333, 0.6667, 0.1067], ["Ga", 0.3333, 0.1667, 0.1067], ["Ga", 0.5, 0.5, 0.1067], ["Ga", 0.6667, 0.8333, 0.1067], ["Ga", 0.5, 0.0, 0.1067], ["Ga", 0.6667, 0.3333, 0.1067], ["Ga", 0.8333, 0.6667, 0.1067], ["Ga", 0.8333, 0.1667, 0.1067], ["N", 0.1667, 0.6667, 0.1199], ["N", 0.3333, 1.0, 0.1199], ["N", 0.1667, 0.1667, 0.1199], ["N", 0.3333, 0.5, 0.1199], ["N", 0.5, 0.8333, 0.1199], ["N", 0.5, 0.3333, 0.1199], ["N", 0.6667, 0.6667, 0.1199], ["N", 0.8333, 1.0, 0.1199], ["N", 0.6667, 0.1667, 0.1199], ["N", 0.8333, 0.5, 0.1199], ["N", 0.0, 0.8333, 0.1199], ["N", 1.0, 0.3333, 0.1199], ["Ga", 0.1667, 0.6667, 0.1601], ["Ga", 0.3333, 1.0, 0.1601], ["Ga", 0.1667, 0.1667, 0.1601], ["Ga", 0.3333, 0.5, 0.1601], ["Ga", 0.5, 0.8333, 0.1601], ["Ga", 0.5, 0.3333, 0.1601], ["Ga", 0.6667, 0.6667, 0.1601], ["Ga", 0.8333, 1.0, 0.1601], ["Ga", 0.6667, 0.1667, 0.1601], ["Ga", 0.8333, 0.5, 0.1601], ["Ga", 0.0, 0.8333, 0.1601], ["Ga", 1.0, 0.3333, 0.1601], ["N", 0.0, 0.5, 0.1732], ["N", 0.1667, 0.8333, 0.1732], ["N", 0.0, 0.0, 0.1732], ["N", 0.1667, 0.3333, 0.1732], ["N", 0.3333, 0.6667, 0.1732], ["N", 0.3333, 0.1667, 0.1732], ["N", 0.5, 0.5, 0.1732], ["N", 0.6667, 0.8333, 0.1732], ["N", 0.5, 0.0, 0.1732], ["N", 0.6667, 0.3333, 0.1732], ["N", 0.8333, 0.6667, 0.1732], ["N", 0.8333, 0.1667, 0.1732], ["Ga", 0.0, 0.5, 0.2134], ["Ga", 0.1667, 0.8333, 0.2134], ["Ga", 0.0, 0.0, 0.2134], ["Ga", 0.1667, 0.3333, 0.2134], ["Ga", 0.3333, 0.6667, 0.2134], ["Ga", 0.3333, 0.1667, 0.2134], ["Ga", 0.5, 0.5, 0.2134], ["Ga", 0.6667, 0.8333, 0.2134], ["Ga", 0.5, 0.0, 0.2134], ["Ga", 0.6667, 0.3333, 0.2134], ["Ga", 0.8333, 0.6667, 0.2134], ["Ga", 0.8333, 0.1667, 0.2134], ["N", 0.1667, 0.6667, 0.2266], ["N", 0.3333, 1.0, 0.2266], ["N", 0.1667, 0.1667, 0.2266], ["N", 0.3333, 0.5, 0.2266], ["N", 0.5, 0.8333, 0.2266], ["N", 0.5, 0.3333, 0.2266], ["N", 0.6667, 0.6667, 0.2266], ["N", 0.8333, 1.0, 0.2266], ["N", 0.6667, 0.1667, 0.2266], ["N", 0.8333, 0.5, 0.2266], ["N", 0.0, 0.8333, 0.2266], ["N", 1.0, 0.3333, 0.2266], ["H", 0.3333, 1.0, 0.2475], ["H", 0.1667, 0.1667, 0.2475], ["H", 0.3333, 0.5, 0.2475], ["H", 0.5, 0.8333, 0.2475], ["H", 0.6667, 0.6667, 0.2475], ["H", 0.6667, 0.1667, 0.2475], ["H", 0.8333, 0.5, 0.2475], ["H", 0.0, 0.8333, 0.2475], ["H", 1.0, 0.3333, 0.2475], ["O", 0.7336, 0.6736, 0.8171], ["O", 0.1192, 0.1082, 0.7094], ["O", 0.5741, 0.7664, 0.7878], ["O", 0.3287, 0.67, 0.9595], ["O", 0.6213, 0.7927, 0.615], ["O", 0.0677, 0.2074, 0.7597], ["O", 0.7981, 0.1416, 0.9621], ["Ti", 0.4788, 0.8457, 0.6335], ["O", 0.5808, 0.8624, 0.6653], ["O", 0.3235, 0.824, 0.6531], ["O", 0.4217, 0.6653, 0.8887], ["O", 0.4284, 0.4574, 0.7827], ["Ti", 0.7539, 0.8079, 0.7948], ["O", 0.1877, 0.4932, 0.9119], ["O", 0.6858, 0.3595, 0.6137], ["O", 0.882, 0.3846, 0.6664], ["O", 0.999, 0.5008, 0.6143], ["O", 0.3272, 0.6862, 0.6134], ["O", 0.0224, 0.1461, 0.6612], ["Ti", 0.5415, 0.3623, 0.7673], ["O", 0.5081, 0.9963, 0.9636], ["Ti", 0.8479, 0.0226, 0.8489], ["Nb", 0.7908, 0.4467, 0.8859], ["O", 0.3292, 0.3025, 0.6598], ["O", 0.7801, 0.1017, 0.7649], ["Ti", 0.6117, 0.8379, 0.8916], ["Nb", 0.418, 0.5949, 0.7995], ["O", 0.589, 0.2275, 0.7582], ["O", 0.203, 0.5511, 0.6639], ["Nb", 0.9516, 0.9822, 0.686], ["Nb", 0.0893, 0.4159, 0.818], ["O", 0.4029, 0.7237, 0.7084], ["O", 0.6092, 0.3916, 0.8032], ["O", 0.6633, 0.9307, 0.8592], ["Nb", 0.304, 0.6831, 0.9224], ["O", 0.6386, 0.3676, 0.9102], ["Ti", 0.8366, 0.3529, 0.6296], ["O", 0.0846, 0.4765, 0.853], ["Nb", 0.3143, 0.295, 0.9404], ["O", 0.8309, 0.794, 0.7635], ["O", 0.6434, 0.7283, 0.7158], ["O", 0.8259, 0.6563, 0.9627], ["Ti", 0.247, 0.569, 0.6998], ["O", 0.9262, 0.3278, 0.7967], ["Ti", 0.9343, 0.1687, 0.7857], ["O", 0.9129, 0.3913, 0.8976], ["Ti", 0.8542, 0.7602, 0.8869], ["O", 0.9861, 0.027, 0.9624], ["O", 0.9347, 0.8349, 0.7108], ["Ti", 0.684, 0.6817, 0.6335], ["O", 0.1281, 0.8474, 0.9642], ["O", 0.5805, 0.2804, 0.6626], ["O", 0.4957, 0.8686, 0.9167], ["Nb", 0.2084, 0.2516, 0.7334], ["O", 0.6125, 0.5502, 0.6596], ["O", 0.8446, 0.6216, 0.8634], ["O", 0.813, 0.5639, 0.7062], ["Ti", 0.6844, 0.1563, 0.7416], ["Nb", 0.0557, 0.3461, 0.8871], ["Nb", 0.6519, 0.9802, 0.9468], ["O", 0.9109, 0.9184, 0.8652], ["O", 0.1276, 0.9847, 0.6601], ["Nb", 0.9028, 0.465, 0.7005], ["O", 0.7601, 0.9616, 0.9144], ["O", 0.9705, 0.8641, 0.916], ["O", 0.1061, 0.264, 0.813], ["O", 0.586, 0.009, 0.7195], ["Ti", 0.1805, 0.67, 0.6399], ["O", 0.1582, 0.2997, 0.6131], ["O", 0.2311, 0.5611, 0.7955], ["O", 0.0087, 0.5624, 0.9613], ["Nb", 0.0195, 0.8272, 0.6389], ["O", 0.2123, 0.3462, 0.9621], ["O", 0.8208, 0.3092, 0.7228], ["O", 0.0017, 0.1991, 0.9101], ["O", 0.421, 0.5786, 0.8365], ["O", 0.2337, 0.3599, 0.8705], ["Nb", 0.6822, 0.4898, 0.9433], ["O", 0.5248, 0.9932, 0.6131], ["O", 0.8039, 0.9877, 0.6993], ["O", 0.1718, 0.7335, 0.9174], ["Nb", 0.5079, 0.3577, 0.6428], ["O", 0.7333, 0.3718, 0.8509], ["Nb", 0.7741, 0.6926, 0.7289], ["O", 0.371, 0.2019, 0.9636], ["O", 0.6942, 0.3634, 0.9644], ["O", 0.4262, 0.4254, 0.9112], ["O", 0.2504, 0.4173, 0.7156], ["O", 0.8347, 0.2083, 0.6141], ["Ti", 0.993, 0.0348, 0.9267], ["O", 0.1878, 0.1406, 0.9207], ["O", 0.5288, 0.4905, 0.961], ["O", 0.8476, 0.6037, 0.9147], ["Ti", 0.5889, 0.8632, 0.7017], ["O", 0.3583, 0.208, 0.6151], ["O", 0.3661, 0.2589, 0.7471], ["Ti", 0.0196, 0.7065, 0.9426], ["O", 0.138, 0.8006, 0.6125], ["O", 0.8557, 0.9985, 0.8096], ["Nb", 0.4152, 0.4945, 0.8758], ["O", 0.5409, 0.4512, 0.8576], ["O", 0.932, 0.2007, 0.858], ["Nb", 0.1705, 0.1798, 0.6377], ["O", 0.8535, 0.8321, 0.6564], ["O", 0.0866, 0.5618, 0.7135], ["O", 0.6519, 0.8373, 0.9654], ["O", 0.6617, 0.5155, 0.7497], ["O", 0.5534, 0.5173, 0.6118], ["O", 0.8406, 0.7014, 0.6134], ["Ti", 0.6805, 0.4922, 0.8332], ["O", 0.0561, 0.0056, 0.6126], ["O", 0.0313, 0.6871, 0.6583], ["O", 0.6703, 0.7038, 0.8914]]}, "structure_after_r2scan": {"lattice_angstrom": [[9.567, 5.524, 0.0], [-9.567, 5.524, 0.0], [0.0, 0.0, 48.674]], "sites_fractional": [["Ga", 0.001, 0.5009, 0.5759], ["Ga", 0.1646, 0.8315, 0.5754], ["Ga", 0.0042, 0.0003, 0.5761], ["Ga", 0.1643, 0.3296, 0.5763], ["Ga", 0.3313, 0.6659, 0.5756], ["Ga", 0.3345, 0.1695, 0.5781], ["Ga", 0.5026, 0.5004, 0.5754], ["Ga", 0.6605, 0.8292, 0.577], ["Ga", 0.501, 0.0004, 0.5765], ["Ga", 0.6651, 0.3349, 0.5764], ["Ga", 0.833, 0.668, 0.5752], ["Ga", 0.8322, 0.1689, 0.5772], ["N", 0.1657, 0.6656, 0.5625], ["N", 0.333, 0.0011, 0.5646], ["N", 0.1689, 0.1667, 0.5627], ["N", 0.3326, 0.4985, 0.5641], ["N", 0.4982, 0.8324, 0.5627], ["N", 0.4996, 0.3324, 0.5629], ["N", 0.6673, 0.6688, 0.5623], ["N", 0.832, 0.9993, 0.5655], ["N", 0.6657, 0.1679, 0.5633], ["N", 0.8336, 0.5012, 0.5633], ["N", 0.9995, 0.833, 0.5623], ["N", 0.0003, 0.3334, 0.5632], ["Ga", 0.1664, 0.6664, 0.5228], ["Ga", 0.3336, 0.0008, 0.5238], ["Ga", 0.1676, 0.1668, 0.5231], ["Ga", 0.3331, 0.4996, 0.5235], ["Ga", 0.5, 0.8334, 0.523], ["Ga", 0.4998, 0.3326, 0.5231], ["Ga", 0.6669, 0.6673, 0.5228], ["Ga", 0.833, 0.9999, 0.5241], ["Ga", 0.6665, 0.1669, 0.5234], ["Ga", 0.8333, 0.5001, 0.5232], ["Ga", 0.9999, 0.8333, 0.5227], ["Ga", 0.0001, 0.3333, 0.5233], ["N", 0.0, 0.5, 0.5099], ["N", 0.1667, 0.8333, 0.5099], ["N", 0.0, 0.0, 0.5099], ["N", 0.1667, 0.3333, 0.5099], ["N", 0.3333, 0.6667, 0.5099], ["N", 0.3333, 0.1667, 0.5099], ["N", 0.5, 0.5, 0.5099], ["N", 0.6667, 0.8333, 0.5099], ["N", 0.5, 0.0, 0.5099], ["N", 0.6667, 0.3333, 0.5099], ["N", 0.8333, 0.6667, 0.5099], ["N", 0.8333, 0.1667, 0.5099], ["Ga", 0.0, 0.5, 0.4697], ["Ga", 0.1667, 0.8333, 0.4697], ["Ga", 0.0, 0.0, 0.4697], ["Ga", 0.1667, 0.3333, 0.4697], ["Ga", 0.3333, 0.6667, 0.4697], ["Ga", 0.3333, 0.1667, 0.4697], ["Ga", 0.5, 0.5, 0.4697], ["Ga", 0.6667, 0.8333, 0.4697], ["Ga", 0.5, 0.0, 0.4697], ["Ga", 0.6667, 0.3333, 0.4697], ["Ga", 0.8333, 0.6667, 0.4697], ["Ga", 0.8333, 0.1667, 0.4697], ["N", 0.1667, 0.6667, 0.4566], ["N", 0.3333, 1.0, 0.4566], ["N", 0.1667, 0.1667, 0.4566], ["N", 0.3333, 0.5, 0.4566], ["N", 0.5, 0.8333, 0.4566], ["N", 0.5, 0.3333, 0.4566], ["N", 0.6667, 0.6667, 0.4566], ["N", 0.8333, 1.0, 0.4566], ["N", 0.6667, 0.1667, 0.4566], ["N", 0.8333, 0.5, 0.4566], ["N", 0.0, 0.8333, 0.4566], ["N", 1.0, 0.3333, 0.4566], ["Ga", 0.1667, 0.6667, 0.4164], ["Ga", 0.3333, 1.0, 0.4164], ["Ga", 0.1667, 0.1667, 0.4164], ["Ga", 0.3333, 0.5, 0.4164], ["Ga", 0.5, 0.8333, 0.4164], ["Ga", 0.5, 0.3333, 0.4164], ["Ga", 0.6667, 0.6667, 0.4164], ["Ga", 0.8333, 1.0, 0.4164], ["Ga", 0.6667, 0.1667, 0.4164], ["Ga", 0.8333, 0.5, 0.4164], ["Ga", 0.0, 0.8333, 0.4164], ["Ga", 1.0, 0.3333, 0.4164], ["N", 0.0, 0.5, 0.4032], ["N", 0.1667, 0.8333, 0.4032], ["N", 0.0, 0.0, 0.4032], ["N", 0.1667, 0.3333, 0.4032], ["N", 0.3333, 0.6667, 0.4032], ["N", 0.3333, 0.1667, 0.4032], ["N", 0.5, 0.5, 0.4032], ["N", 0.6667, 0.8333, 0.4032], ["N", 0.5, 0.0, 0.4032], ["N", 0.6667, 0.3333, 0.4032], ["N", 0.8333, 0.6667, 0.4032], ["N", 0.8333, 0.1667, 0.4032], ["Ga", 0.0, 0.5, 0.363], ["Ga", 0.1667, 0.8333, 0.363], ["Ga", 0.0, 0.0, 0.363], ["Ga", 0.1667, 0.3333, 0.363], ["Ga", 0.3333, 0.6667, 0.363], ["Ga", 0.3333, 0.1667, 0.363], ["Ga", 0.5, 0.5, 0.363], ["Ga", 0.6667, 0.8333, 0.363], ["Ga", 0.5, 0.0, 0.363], ["Ga", 0.6667, 0.3333, 0.363], ["Ga", 0.8333, 0.6667, 0.363], ["Ga", 0.8333, 0.1667, 0.363], ["N", 0.1667, 0.6667, 0.3499], ["N", 0.3333, 1.0, 0.3499], ["N", 0.1667, 0.1667, 0.3499], ["N", 0.3333, 0.5, 0.3499], ["N", 0.5, 0.8333, 0.3499], ["N", 0.5, 0.3333, 0.3499], ["N", 0.6667, 0.6667, 0.3499], ["N", 0.8333, 1.0, 0.3499], ["N", 0.6667, 0.1667, 0.3499], ["N", 0.8333, 0.5, 0.3499], ["N", 0.0, 0.8333, 0.3499], ["N", 1.0, 0.3333, 0.3499], ["H", 0.3333, 1.0, 0.3289], ["H", 0.1667, 0.1667, 0.3289], ["H", 0.3333, 0.5, 0.3289], ["H", 0.5, 0.8333, 0.3289], ["H", 0.6667, 0.6667, 0.3289], ["H", 0.6667, 0.1667, 0.3289], ["H", 0.8333, 0.5, 0.3289], ["H", 0.0, 0.8333, 0.3289], ["H", 1.0, 0.3333, 0.3289], ["Ga", 0.002, 0.506, 0.9981], ["Ga", 0.1654, 0.8349, 0.0006], ["Ga", 0.9976, 0.9988, 0.0005], ["Ga", 0.1692, 0.3322, 0.9991], ["Ga", 0.3338, 0.6667, 0.9983], ["Ga", 0.3374, 0.1679, 0.001], ["Ga", 0.5038, 0.5001, 0.9992], ["Ga", 0.666, 0.8324, 0.0036], ["Ga", 0.4989, 0.9992, 0.0008], ["Ga", 0.6693, 0.3344, 0.0022], ["Ga", 0.8347, 0.667, 0.0005], ["Ga", 0.8317, 0.1653, 0.9994], ["N", 0.1698, 0.6686, 0.0126], ["N", 0.3333, 0.0001, 0.0133], ["N", 0.1673, 0.1653, 0.013], ["N", 0.3363, 0.5007, 0.0118], ["N", 0.496, 0.8305, 0.014], ["N", 0.5026, 0.3355, 0.0139], ["N", 0.6675, 0.6651, 0.0135], ["N", 0.8336, 0.0019, 0.0142], ["N", 0.6668, 0.1667, 0.0135], ["N", 0.8369, 0.5018, 0.0138], ["N", 0.9977, 0.8337, 0.0138], ["N", 0.0015, 0.3356, 0.0107], ["Ga", 0.1673, 0.6668, 0.0528], ["Ga", 0.3333, 0.9999, 0.0534], ["Ga", 0.1666, 0.1664, 0.0531], ["Ga", 0.3342, 0.5006, 0.0526], ["Ga", 0.4982, 0.8324, 0.0536], ["Ga", 0.5004, 0.3341, 0.0537], ["Ga", 0.6668, 0.6656, 0.0536], ["Ga", 0.834, 0.0009, 0.0538], ["Ga", 0.6668, 0.1665, 0.0535], ["Ga", 0.8346, 0.5008, 0.0535], ["Ga", 0.9994, 0.8334, 0.0535], ["Ga", 0.0002, 0.3341, 0.0522], ["N", 0.0, 0.5, 0.0665], ["N", 0.1667, 0.8333, 0.0665], ["N", 0.0, 0.0, 0.0665], ["N", 0.1667, 0.3333, 0.0665], ["N", 0.3333, 0.6667, 0.0665], ["N", 0.3333, 0.1667, 0.0665], ["N", 0.5, 0.5, 0.0665], ["N", 0.6667, 0.8333, 0.0665], ["N", 0.5, 0.0, 0.0665], ["N", 0.6667, 0.3333, 0.0665], ["N", 0.8333, 0.6667, 0.0665], ["N", 0.8333, 0.1667, 0.0665], ["Ga", 0.0, 0.5, 0.1067], ["Ga", 0.1667, 0.8333, 0.1067], ["Ga", 0.0, 0.0, 0.1067], ["Ga", 0.1667, 0.3333, 0.1067], ["Ga", 0.3333, 0.6667, 0.1067], ["Ga", 0.3333, 0.1667, 0.1067], ["Ga", 0.5, 0.5, 0.1067], ["Ga", 0.6667, 0.8333, 0.1067], ["Ga", 0.5, 0.0, 0.1067], ["Ga", 0.6667, 0.3333, 0.1067], ["Ga", 0.8333, 0.6667, 0.1067], ["Ga", 0.8333, 0.1667, 0.1067], ["N", 0.1667, 0.6667, 0.1199], ["N", 0.3333, 1.0, 0.1199], ["N", 0.1667, 0.1667, 0.1199], ["N", 0.3333, 0.5, 0.1199], ["N", 0.5, 0.8333, 0.1199], ["N", 0.5, 0.3333, 0.1199], ["N", 0.6667, 0.6667, 0.1199], ["N", 0.8333, 1.0, 0.1199], ["N", 0.6667, 0.1667, 0.1199], ["N", 0.8333, 0.5, 0.1199], ["N", 0.0, 0.8333, 0.1199], ["N", 1.0, 0.3333, 0.1199], ["Ga", 0.1667, 0.6667, 0.1601], ["Ga", 0.3333, 1.0, 0.1601], ["Ga", 0.1667, 0.1667, 0.1601], ["Ga", 0.3333, 0.5, 0.1601], ["Ga", 0.5, 0.8333, 0.1601], ["Ga", 0.5, 0.3333, 0.1601], ["Ga", 0.6667, 0.6667, 0.1601], ["Ga", 0.8333, 1.0, 0.1601], ["Ga", 0.6667, 0.1667, 0.1601], ["Ga", 0.8333, 0.5, 0.1601], ["Ga", 0.0, 0.8333, 0.1601], ["Ga", 1.0, 0.3333, 0.1601], ["N", 0.0, 0.5, 0.1732], ["N", 0.1667, 0.8333, 0.1732], ["N", 0.0, 0.0, 0.1732], ["N", 0.1667, 0.3333, 0.1732], ["N", 0.3333, 0.6667, 0.1732], ["N", 0.3333, 0.1667, 0.1732], ["N", 0.5, 0.5, 0.1732], ["N", 0.6667, 0.8333, 0.1732], ["N", 0.5, 0.0, 0.1732], ["N", 0.6667, 0.3333, 0.1732], ["N", 0.8333, 0.6667, 0.1732], ["N", 0.8333, 0.1667, 0.1732], ["Ga", 0.0, 0.5, 0.2134], ["Ga", 0.1667, 0.8333, 0.2134], ["Ga", 0.0, 0.0, 0.2134], ["Ga", 0.1667, 0.3333, 0.2134], ["Ga", 0.3333, 0.6667, 0.2134], ["Ga", 0.3333, 0.1667, 0.2134], ["Ga", 0.5, 0.5, 0.2134], ["Ga", 0.6667, 0.8333, 0.2134], ["Ga", 0.5, 0.0, 0.2134], ["Ga", 0.6667, 0.3333, 0.2134], ["Ga", 0.8333, 0.6667, 0.2134], ["Ga", 0.8333, 0.1667, 0.2134], ["N", 0.1667, 0.6667, 0.2266], ["N", 0.3333, 1.0, 0.2266], ["N", 0.1667, 0.1667, 0.2266], ["N", 0.3333, 0.5, 0.2266], ["N", 0.5, 0.8333, 0.2266], ["N", 0.5, 0.3333, 0.2266], ["N", 0.6667, 0.6667, 0.2266], ["N", 0.8333, 1.0, 0.2266], ["N", 0.6667, 0.1667, 0.2266], ["N", 0.8333, 0.5, 0.2266], ["N", 0.0, 0.8333, 0.2266], ["N", 1.0, 0.3333, 0.2266], ["H", 0.3333, 1.0, 0.2475], ["H", 0.1667, 0.1667, 0.2475], ["H", 0.3333, 0.5, 0.2475], ["H", 0.5, 0.8333, 0.2475], ["H", 0.6667, 0.6667, 0.2475], ["H", 0.6667, 0.1667, 0.2475], ["H", 0.8333, 0.5, 0.2475], ["H", 0.0, 0.8333, 0.2475], ["H", 1.0, 0.3333, 0.2475], ["O", 0.7053, 0.6517, 0.82], ["O", 0.0827, 0.0819, 0.7112], ["O", 0.543, 0.7402, 0.7901], ["O", 0.3229, 0.6498, 0.9596], ["O", 0.6131, 0.7861, 0.6146], ["O", 0.0201, 0.1851, 0.7603], ["O", 0.7956, 0.1298, 0.9623], ["Ti", 0.4652, 0.8318, 0.6332], ["O", 0.5558, 0.8266, 0.6656], ["O", 0.3123, 0.8119, 0.6534], ["O", 0.4202, 0.6364, 0.8914], ["O", 0.3962, 0.4311, 0.7874], ["Ti", 0.7224, 0.7782, 0.7959], ["O", 0.1716, 0.4747, 0.9092], ["O", 0.678, 0.352, 0.6147], ["O", 0.8575, 0.3655, 0.6671], ["O", 0.9934, 0.4967, 0.6144], ["O", 0.3167, 0.6758, 0.6135], ["O", 0.0053, 0.1341, 0.6615], ["Ti", 0.5027, 0.3361, 0.7681], ["O", 0.5059, 0.9853, 0.9634], ["Ti", 0.8348, 0.9805, 0.8501], ["Nb", 0.7704, 0.4123, 0.8861], ["O", 0.3158, 0.2954, 0.6603], ["O", 0.7291, 0.0665, 0.7681], ["Ti", 0.6103, 0.8023, 0.8945], ["Nb", 0.3838, 0.5715, 0.8019], ["O", 0.5437, 0.1962, 0.7586], ["O", 0.1764, 0.5332, 0.6636], ["Nb", 0.9227, 0.9683, 0.6853], ["Nb", 0.0485, 0.3926, 0.8178], ["O", 0.3664, 0.6991, 0.7084], ["O", 0.5917, 0.3746, 0.8031], ["O", 0.6515, 0.8819, 0.861], ["Nb", 0.2992, 0.6611, 0.9225], ["O", 0.6208, 0.3606, 0.9102], ["Ti", 0.8316, 0.3483, 0.6294], ["O", 0.0304, 0.4308, 0.8539], ["Nb", 0.2886, 0.2602, 0.9394], ["O", 0.7958, 0.7564, 0.7647], ["O", 0.6093, 0.7077, 0.7174], ["O", 0.8294, 0.6506, 0.962], ["Ti", 0.2114, 0.5441, 0.6995], ["O", 0.8841, 0.3031, 0.797], ["Ti", 0.8896, 0.1404, 0.7869], ["O", 0.8697, 0.3307, 0.8996], ["Ti", 0.852, 0.728, 0.8882], ["O", 0.9728, 0.9997, 0.9631], ["O", 0.8936, 0.8108, 0.7107], ["Ti", 0.6715, 0.6711, 0.6331], ["O", 0.1311, 0.837, 0.964], ["O", 0.5607, 0.269, 0.6648], ["O", 0.4955, 0.8446, 0.9175], ["Nb", 0.1657, 0.2275, 0.7348], ["O", 0.6063, 0.5409, 0.6598], ["O", 0.8235, 0.5849, 0.8632], ["O", 0.7829, 0.5359, 0.7084], ["Ti", 0.6403, 0.1232, 0.7431], ["Nb", 0.0281, 0.3107, 0.8889], ["Nb", 0.6499, 0.9701, 0.9466], ["O", 0.9077, 0.8838, 0.8661], ["O", 0.1161, 0.9775, 0.6605], ["Nb", 0.8641, 0.4293, 0.7023], ["O", 0.7627, 0.9403, 0.9157], ["O", 0.9654, 0.8331, 0.9177], ["O", 0.062, 0.2389, 0.8144], ["O", 0.5481, 0.9783, 0.7203], ["Ti", 0.1663, 0.6612, 0.6397], ["O", 0.1482, 0.291, 0.6135], ["O", 0.1979, 0.5384, 0.7963], ["O", 0.0092, 0.5512, 0.9614], ["Nb", 0.0109, 0.8233, 0.6384], ["O", 0.197, 0.3224, 0.9618], ["O", 0.783, 0.2722, 0.7244], ["O", 0.0009, 0.181, 0.9144], ["O", 0.3764, 0.5548, 0.8392], ["O", 0.197, 0.3187, 0.8692], ["Nb", 0.6806, 0.4865, 0.9428], ["O", 0.5147, 0.9837, 0.6137], ["O", 0.7743, 0.9704, 0.6987], ["O", 0.178, 0.724, 0.9175], ["Nb", 0.4959, 0.3482, 0.6436], ["O", 0.6939, 0.3338, 0.8524], ["Nb", 0.7418, 0.6686, 0.7289], ["O", 0.3689, 0.1935, 0.9636], ["O", 0.6896, 0.3589, 0.9642], ["O", 0.3927, 0.389, 0.9109], ["O", 0.2118, 0.3913, 0.7161], ["O", 0.8291, 0.2037, 0.6141], ["Ti", 0.9739, 0.0011, 0.9276], ["O", 0.1696, 0.0983, 0.9215], ["O", 0.5339, 0.4937, 0.961], ["O", 0.8558, 0.5757, 0.9142], ["Ti", 0.5543, 0.8343, 0.7019], ["O", 0.3479, 0.1996, 0.6158], ["O", 0.3199, 0.2357, 0.7502], ["Ti", 0.0227, 0.6962, 0.9425], ["O", 0.1319, 0.7967, 0.6125], ["O", 0.8296, 0.9685, 0.8103], ["Nb", 0.3762, 0.4556, 0.8752], ["O", 0.5077, 0.4266, 0.8568], ["O", 0.907, 0.1501, 0.8629], ["Nb", 0.1588, 0.1713, 0.6384], ["O", 0.8404, 0.8242, 0.6558], ["O", 0.0484, 0.5306, 0.714], ["O", 0.6483, 0.8299, 0.9661], ["O", 0.611, 0.4834, 0.7489], ["O", 0.5419, 0.51, 0.6121], ["O", 0.8317, 0.6952, 0.6133], ["Ti", 0.6549, 0.4652, 0.834], ["O", 0.0472, 0.9995, 0.6127], ["O", 0.0208, 0.6822, 0.6576], ["O", 0.6756, 0.6748, 0.8987]]}, "definitions": "The barrier for holes is the channel's valence edge less the insulator's, and that for electrons is the insulator's conduction edge less the channel's. By our own rule, the glass's valence edge passes over one filled level for every 20 anions, which in oxides usually puts it 0.2 to 0.7 eV under the highest, and with nitrogen can put it further. Its conduction edge passes over up to as many empty levels that are spread over fewer than ten atoms.", "run_times": ["r²SCAN and HSE06 on the channel's crystal (4 atoms): 11 s on 16 vCPUs (Intel Xeon).", "melt, quench and vibrations of the glass with PET-MAD, 6 runs (104 atoms): 1,582 to 1,771 s each on 4 vCPUs (AMD EPYC).", "r²SCAN relaxation of the glass in the DFT code, 6 runs (104 atoms): 267 to 966 s each on 16 vCPUs (AMD EPYC, Intel Xeon).", "levels of the glass in the DFT code, once with HSE06 and twice with dielectric-dependent PBE0, 6 runs (104 atoms): 393 to 732 s each on 16 vCPUs (AMD EPYC, Intel Xeon).", "melt and quench of the insulator on the channel with PET-MAD, 10 runs (281 atoms): 869 to 2,009 s each on 16 vCPUs (AMD EPYC, Intel Xeon).", "r²SCAN relaxation of the stack in the DFT code, 10 runs (371 atoms): 467 to 696 s each on 16 vCPUs (AMD EPYC, Intel Xeon)."]}